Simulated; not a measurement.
{"formula": "AgCuFeO4", "space_group": "C2/m", "property": "relaxed structure and formation energy", "method": {"name": "r²SCAN+U (U = 3 eV on Cu and 2.5 eV on Fe)", "program": "dft", "known_error": "On oxides, oxysalts and halides of mono- and divalent Cu in our tests, each left out of the fit of its elements' energies, it missed measured formation enthalpies by 0.02 eV per atom on average. Its competing phases and elements may have used any of our builds. Put on one zero, their energies agreed within 0.13 meV per atom in nine of ten, but about one magnetic run in fifty ended in another state."}, "notes": ["A learned potential took the relaxation's first steps, and DFT finished it. No distortion of lower symmetry was looked for, except any that an order of spins or orbitals brings, so the crystal may be unstable against one.", "The hull is built from a list of measured and predicted phases of these elements, in the same method. Most of those were relaxed by a learned potential and then loosely by DFT, which in a few left the potential's cell as it was.", "The energies of the metals with a U, and of O₂, F₂ and Cl₂, each have a shift that is fitted to measured formation enthalpies.", "A label such as Cu1 counts that element's sites, in the structure's order.", "The formation energy is relative to fcc Ag, Cu's fitted energy, Fe's fitted energy and O₂'s fitted energy.", "Our list of phases has no other structure of this formula, so none was compared.", "Its gap is called direct or indirect in the zone of the magnetic cell, which is twice as large as the crystal's primitive cell and folds its bands.", "In our tests on oxides, the gap in r²SCAN with a U missed measured ones by 0.5 eV on average, and was about as often too wide as too narrow.", "r²SCAN+U can choose the wrong magnetic order, or give one to a crystal that really has none."], "caution": "Some of these results are doubtful; see the notes after them.", "values": {"formation_energy_eV_per_atom": -0.791, "energy_above_hull_meV_per_atom": 115, "band_gap_eV": 0.27, "gap_is_direct": false, "least_direct_gap_eV": 0.45, "density_g_per_cm3": 5.91, "volume_Å3_per_atom": 11.7, "magnetic_order": "antiferromagnetic", "kind_of_order_is_decided_in_this_method": true, "net_moment_μB_per_formula_unit": 0.0, "dimensions_of_bonding": 3, "is_polar": false, "nearest_neighbours_Å": {"Cu–O": 1.87, "Fe–O": 1.87, "Ag–O": 2.17}, "neighbours": {"Ag": "4 O (1 at 2.17, 1 at 2.20 and 2 at 2.21 Å) and 1 Ag at 3.04 Å [AgO₄, with angles of 91, 98, 109 and 124°]", "Cu1": "6 O (4 at 1.87 and 2 at 2.53 Å) [CuO₄ square, angles 79 to 101°]", "Cu2": "4 O at 1.87 Å [CuO₄ square, angles 79 to 101°]", "Fe": "6 O (2 at 1.87, 2 at 1.88 and 2 at 2.19 Å) [FeO₆ octahedron, uneven bonds, angles 80 to 100°]", "O1": "2 Fe at 1.88 Å (99° apart), 1 Ag at 2.17 Å and 1 Cu at 2.53 Å", "O2": "2 Fe at 1.87 Å (100° apart) and 1 Ag at 2.20 Å", "O3": "2 Cu at 1.87 Å (95° apart), 1 Fe at 2.19 Å and 1 Ag at 2.21 Å"}, "shortest_distances_of_other_pairs_Å": {"Cu–Cu": 2.76, "Fe–Fe": 2.87, "Cu–Fe": 3.2, "Ag–Cu": 3.25, "Ag–Fe": 3.4}, "lowest_mixture_of_other_formulas": [{"formula": "Fe2O3", "space_group": "R-3c", "share_of_atoms": 0.357, "formation_energy_eV_per_atom": -1.703, "structure_is_from": "the Materials Project"}, {"formula": "AgO", "space_group": "P2_1/c", "share_of_atoms": 0.286, "formation_energy_eV_per_atom": -0.23, "structure_is_from": "the Materials Project"}, {"formula": "CuO", "space_group": "C2/c", "share_of_atoms": 0.286, "formation_energy_eV_per_atom": -0.813, "structure_is_from": "the Materials Project"}, {"formula": "O2", "share_of_atoms": 0.071}], "energy_above_that_mixture_meV_per_atom": 115}, "structure": {"cell": {"a": 11.459, "b": 5.741, "c": 5.52, "beta": 115.61}, "sites": [["Ag", "4i", 0.4017, 0, 0.6165], ["Cu", "2a", 0, 0, 0], ["Cu", "2c", 0, 0, 0.5], ["Fe", "4e", 0.25, 0.25, 0], ["O", "4i", 0.2444, 0, 0.2155], ["O", "4i", 0.264, 0, 0.7963], ["O", "8j", 0.0395, 0.2082, 0.7851]], "relaxed_in": "r²SCAN+U (U = 3 eV on Cu and 2.5 eV on Fe)", "before_relaxation": {"source": "a calculated one, made by putting other elements into a structure from the Materials Project or the Crystallography Open Database and relaxing it with the learned potential PET-OMat", "space_group": "Imma", "cell": {"a": 5.646, "b": 5.98, "c": 10.103}, "sites": [["Ag", "4e", 0, 0.25, 0.6539], ["Cu", "4c", 0.25, 0.25, 0.25], ["Fe", "4a", 0, 0, 0], ["O", "8h", 0, 0.0482, 0.2131], ["O", "8i", 0.2203, 0.25, 0.9919]]}}, "notes_on_the_results": {"notes": ["The crystal's relaxation began in space group Imma with 14 atoms in the primitive cell, and didn't keep that symmetry.", "Through its 4 O, Ag shares corners with 5 Cu and 6 Fe. Through its 6 O, Cu1 shares edges with 2 Cu and 4 Fe, and corners with 6 Ag. Through its 4 O, Cu2 shares edges with 2 Cu, and corners with 4 Ag and 4 Fe. Through its 6 O, Fe shares edges with 2 Cu and 2 Fe, and corners with 6 Ag and 2 Cu.", "Occupations of the d shells' natural orbitals, out of 1 for each spin, with U = 3 eV on Cu and 2.5 eV on Fe: Cu1, 1.00, 0.99 × 2, 0.98, 0.65 in both spins; Cu2, 1.00, 0.99 × 2, 0.98, 0.66 in both spins; Fe, majority 0.99 × 3, 0.98, 0.76 and minority 0.36, 0.27, 0.17, 0.15, 0.14.", "The electrons with a U may settle in several states, and this is the lowest that a search found in this cell."]}, "run_times": {"relaxation_and_ground_state": ["The learned potential PET-OMat, first guess at the structure, which DFT may not use (14 atoms): 6 s on 4 vCPUs (Intel Xeon).", "r²SCAN+U single point, 9 runs (spin-polarised): from 9 s (14 atoms, 72 k-points) to 83 s (14 atoms, 600 k-points) on 4 vCPUs, summing to 4.5 min.", "r²SCAN+U single point, 2 runs (spin-polarised): 4 s (28 atoms, 128 k-points) and 4 s (14 atoms, 576 k-points) on one H100 GPU.", "r²SCAN+U search for the lowest filling of the orbitals, 3 runs (spin-polarised, light settings): from 26 s to 77 s (both of those: 14 atoms, 16 k-points) on 4 vCPUs (Intel Xeon), summing to 2.4 min.", "r²SCAN+U relaxation, 3 runs (spin-polarised): from 12 s (14 atoms, 128 k-points, 7 steps) to 53 s (28 atoms, 64 k-points, 8 steps) on 16 vCPUs (AMD EPYC), summing to 83 s.", "r²SCAN+U relaxation (14 atoms, 216 k-points, spin-polarised, 7 steps): 2.5 min on 4 vCPUs (Intel Xeon).", "r²SCAN+U single point (14 atoms, 180 k-points, light settings): 24 s on 4 vCPUs (AMD EPYC).", "r²SCAN+U single point, 6 runs (14 atoms, light settings): from 18 s (180 k-points) to 30 s (6×6×6 k-mesh, spin-polarised) on 4 vCPUs (AMD EPYC), summing to 2.5 min.", "r²SCAN+U single point, 30 runs (spin-polarised): from 6 s (14 atoms, 180 k-points, light settings) to 57 s (28 atoms, 288 k-points) on 16 vCPUs (AMD EPYC), summing to 11 min.", "r²SCAN+U relaxation, 2 runs (28 atoms, spin-polarised, 7 steps): 65 s (128 k-points) and 78 s (120 k-points) on 16 vCPUs (AMD EPYC).", "r²SCAN+U single point with band energies (28 atoms, 128 k-points, bands at 149 k-points, spin-polarised): 72 s on 16 vCPUs (AMD EPYC).", "r²SCAN+U single point with band energies (28 atoms, 128 k-points, bands at 25 k-points, spin-polarised): 2.0 min on 4 vCPUs (Intel Xeon 6975P-C).", "Together these used 5.2 vCPU-hours and 8 s of an H100."]}}